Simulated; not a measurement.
{"formula": "MgNb2O6", "space_group": "P4_2/mnm", "property": "surface energy and band edges", "of": {"face": "(0 0 1)", "termination": "half a plane of MgO2, with NbO2 at 1.59 Å beneath it as cut"}, "method": {"name": "r²SCAN on a slab, with HSE06 for the band edges that are marked so", "program": "dft", "known_error": "In our tests on ten faces, ionisation energies were on average 0.4 eV off in HSE06 and 0.8 in r²SCAN, and up to 1.1 and 1.7 too low (MgO), and seven faces' affinities 0.3 and 0.4 eV off on average, and up to 0.9 and 1.2; the surface energy is untested."}, "notes": ["The cut leaves half of one plane on each side, and a face that ends in a whole plane can have very different values.", "The cut breaks 13.4 Mg–O (2.08 to 2.10 Å) and 8.9 Nb–O (1.99 Å) bonds per nm², for the two new faces together.", "The slab is bare and stoichiometric. A learned potential (PET-OMat) chose its cut and starting positions, from which r²SCAN relaxed it, with its middle held. A reconstruction may have been missed.", "The remaining notes are on the crystal's structure and ground state.", "The gap in r²SCAN is typically 20 to 30% too narrow, by our tests."], "caution": "Some of these results are doubtful; see the notes after them.", "structure": {"cell": {"a": 4.728, "c": 9.184}, "sites": [["Mg", "2a", 0, 0, 0], ["Nb", "4e", 0, 0, 0.3322], ["O", "4f", 0.3107, 0.3107, 0], ["O", "8j", 0.298, 0.298, 0.3247]], "relaxed_in": "r²SCAN", "starting_structure": "a guess, made by putting other elements into another crystal's structure, and relaxing or resizing it with learned potentials", "slab": {"atoms": 108, "thickness_A": 27.6, "surface_cell": {"a": 4.73, "b": 9.46, "gamma": 90.0}}}, "values": {"surface_energy_J_per_m2": 1.39, "ionisation_energy_eV": 5.91, "electron_affinity_eV": 3.29, "ionisation_energy_hse06_eV": 6.62, "electron_affinity_hse06_eV": 3.04, "gap_at_face_eV": 2.62, "tensile_surface_stress_averaged_over_directions_N_per_m": -2.1, "outer_atoms_move_out_from_slab_middle_A": {"Mg": 0.09, "O": 0.06}}, "ground_state": {"method": "r²SCAN", "program": "dft", "energy_above_hull_meV_per_atom": 36, "magnetic_order": "none"}, "notes_on_the_results": {"notes": ["Relaxing forms new Mg–O bonds of 1.91 Å in place of severed ones.", "It moves O atoms by up to 1.7 Å, so the values are of a face that has rearranged, and may no longer end as it was cut.", "Relaxed in a learned potential, the crystal itself gains a little by distorting, which may have lowered this surface energy by up to 0.11 J/m².", "The remaining notes are on the crystal's structure and ground state.", "The crystal lies 36 meV per atom above another structure of this formula, a measured one (COD 9012222) in space group Pbcn."]}, "run_times": {"this_property": ["The learned potential PET-OMat, first guess at the structure, which DFT may not use (18 atoms): 8 s on 4 vCPUs (AMD EPYC).", "The learned potential PET-OMat, screening and relaxations of candidate slabs, 3 runs (at most 128 atoms): from 65 s (1 face) to 8.6 min (13 faces) on 16 vCPUs (AMD EPYC), summing to 12 min.", "r²SCAN relaxation in a fixed cell, 6 runs (cell with vacuum): from 25 s (54 atoms, 8 k-points, 7 steps) to 82 s (108 atoms, 8 k-points, 10 steps) on 16 vCPUs (AMD EPYC), summing to 4.3 min.", "r²SCAN single point, 7 runs (cell with vacuum): from 14 s (72 atoms, 6 k-points) to 44 s (108 atoms, 15 k-points) on 16 vCPUs (AMD EPYC), summing to 2.9 min.", "r²SCAN single point, 5 runs: from 12 s (18 atoms, 72 k-points) to 34 s (54 atoms, 6 k-points, cell with vacuum) on 4 vCPUs (AMD EPYC), summing to 99 s.", "r²SCAN single point with band energies, 3 runs (cell with vacuum): from 56 s (108 atoms, 9 k-points, bands at 14 k-points) to 2.0 min (90 atoms, 15 k-points, bands at 18 k-points) on 16 vCPUs (AMD EPYC), summing to 4.3 min.", "r²SCAN single point with band energies (18 atoms, 75 k-points, bands at 1 k-point): 8 s on 4 vCPUs (AMD EPYC).", "HSE06 single point with band energies (18 atoms, 75 k-points, bands at 1 k-point): 15 s on 16 vCPUs (AMD EPYC).", "HSE06 single point, 3 runs (cell with vacuum): from 82 s (54 atoms, 6 k-points) to 99 s (72 atoms, 4 k-points) on 16 vCPUs (AMD EPYC), summing to 4.7 min.", "Together these used 7.8 vCPU-hours.", "These runs were for 3 cuts of its faces together."]}}